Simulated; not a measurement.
{"material": "amorphous SiO₂/largely crystalline HfO₂ with an oxide layer of 50% Ca and 50% Sr", "family": "dipole layers between amorphous silica and largely crystalline hafnia", "design": {"dopant": "Sr", "codopant": "Ca", "share": 50}, "added_cations_1e14_per_cm2": {"Ca": 3.63, "Sr": 3.63}, "method": "Learned potentials made this structure. NEP89 quenched the two films, and PET-MAD relaxed them, and then, with every mass set to 25 u, melted the middle of the stack at 5000 K, held it at 3200 K for 4.5 ps, cooled it to 1400 K in 9 ps and then to 100 K, and relaxed it. r²SCAN at 500 eV (PAW, Γ point, dipole correction) then relaxed it for up to 12 steps, towards 0.12 eV/Å. Atoms tagged 0 stayed where the potentials put them, and those tagged 2 moved as one body. The undoped stacks' and crystalline oxides' values were calculated beforehand in the DFT code, with the same PAW files. A threshold shift is the vacuum step of a blank, which is the same stack with a layer of HfO₂, less this stack's.", "check_against_measurements": "This method missed its check: for six elements, differences between mean shifts were 0.32 V off, where 0.25 was allowed and predicting no change gives 0.44. That supports a large change's direction, and not its size. The other quantities are unchecked. No measured shift was compared for Ca. Measured with Sr alone, in other stacks: the most negative of five caps of unknown dose (Kirsch et al., Applied Physics Letters, 2008), whose shifts were 0.25 to 0.6 V in size (Sivasubramani et al., VLSI Symposium 2007).", "limits": "There is no silicon channel, gate metal or fixed charge, and the layer was put at the interface by hand. The potentials have no explicit long-range electrostatics. PET-MAD's energies favour large dipoles more than r²SCAN's do, so it probably exaggerates differences between layers. The slab's free faces can set its gap. The melt's height is fixed by an assumed volume for each oxide, which the added thickness mostly repeats.", "note": "This is one small glass. Its step scatters from glass to glass by 0.6 to 1.2 V, depending on the layer, so only the mean of many is a prediction. A state's shares are as the DFT code divides it among the atoms, and another division would give other shares.", "zero_of_the_shifts": "The blank only adds HfO₂ to HfO₂, which should shift nothing, yet its vacuum step lies 0.26 ± 0.05 V from that of the stack with no layer, for an unknown cause. So the zero of these shifts is unsure by about that much, and those from the blank were mostly more negative than the measured ones.", "threshold_shift_of_all_cells_V": {"mean": -1.178, "standard_error": 0.075, "cells": 127, "mean_from_the_stack_with_no_layer": -0.917}, "r2SCAN": {"vacuum_step_hafnia_less_silica_eV": -1.538, "slab_gap_eV": 4.397, "highest_filled_state_shares": {"O": 0.94, "Si": 0.01, "Hf": 0.02, "Ca": 0.01, "Sr": 0.01}, "lowest_empty_state_shares": {"O": 0.41, "Si": 0.0, "Hf": 0.59, "Ca": 0.0, "Sr": 0.0}, "threshold_shift_V": -0.239, "largest_force_left_eV_per_angstrom": 0.261, "dopants": {"Ca": {"effective_coordination_number": 4.51, "oxygen_bond_angstrom": 2.297, "share_of_its_oxygens_on_Si": 0.54, "share_of_its_oxygens_on_Hf": 0.54}, "Sr": {"effective_coordination_number": 5.33, "oxygen_bond_angstrom": 2.518, "share_of_its_oxygens_on_Si": 0.53, "share_of_its_oxygens_on_Hf": 0.68}}, "Si_O_Si_bridges": 41, "oxygens_on_one_Si": 14, "O_O_bonds": 0}, "structure_from_the_learned_potentials": {"cell_angstrom": [10.5, 10.5, 29.0], "elements": "O O Si O Si Si Si O O O O Si O O O O O O O Si O Si O Si O Si Si O O Si O Si O O O O O Si O O Si O Si Si O O Si O O O O Si Si O O O Si O Si O O O O O O O O Si O Si Si O O O O O Hf O O Hf Hf Hf O O Hf O O O O O Hf O O Hf Hf Hf Hf O O O O O Hf O Hf O O O Hf O O O O O O O Hf Hf Hf Hf Hf O Hf Hf O O O O O O Hf O O Hf O O O Hf O O Hf O O O Ca Ca O O O O O Sr O Sr Ca O Sr Ca Sr O", "tags": "1010111001001001011010101001001001000011101110100000010011100111011000101121211111112112222112121211112112212112222211111121211111112111122111111111111111111111", "positions_angstrom": [[3.53, 1.069, 9.757], [4.858, 1.587, 7.494], [4.988, 6.853, 9.396], [4.294, 5.002, 6.572], [10.497, 2.326, 11.346], [2.42, 0.408, 10.781], [3.522, 8.254, 17.789], [9.667, 4.363, 5.977], [8.791, 8.791, 8.12], [1.101, 1.32, 10.693], [9.619, 6.216, 7.64], [8.195, 3.984, 6.598], [4.273, 5.978, 10.566], [8.882, 0.385, 5.026], [7.023, 5.058, 6.242], [9.834, 3.195, 10.188], [2.601, 3.229, 5.761], [9.968, 9.464, 11.65], [7.176, 2.715, 10.4], [2.325, 1.642, 5.862], [0.73, 3.125, 12.486], [7.65, 1.052, 5.871], [2.219, 9.024, 14.651], [9.894, 7.629, 8.377], [5.779, 8.723, 12.784], [5.708, 5.776, 6.829], [1.197, 8.036, 6.101], [1.069, 7.601, 12.273], [0.794, 8.129, 7.698], [0.125, 5.529, 6.546], [5.775, 8.078, 10.17], [8.999, 10.402, 8.126], [2.305, 1.253, 7.465], [6.17, 5.318, 12.243], [0.942, 1.291, 5.119], [7.701, 0.554, 7.423], [5.988, 5.991, 8.417], [3.509, 1.893, 8.372], [7.395, 9.998, 11.256], [3.191, 0.398, 12.177], [7.716, 5.732, 11.979], [0.524, 9.231, 5.248], [6.66, 8.524, 11.483], [2.32, 10.339, 15.613], [3.789, 6.024, 13.174], [8.339, 3.732, 8.194], [4.545, 5.178, 12.041], [3.242, 3.494, 8.381], [4.696, 9.592, 6.938], [5.389, 7.23, 6.168], [7.774, 2.646, 5.819], [4.857, 0.524, 6.236], [4.173, 8.086, 6.845], [8.228, 5.148, 10.562], [3.883, 7.493, 8.339], [3.593, 0.827, 5.253], [8.302, 3.664, 9.824], [1.978, 3.468, 15.06], [0.571, 8.469, 11.012], [1.544, 5.079, 7.206], [6.196, 0.616, 5.338], [0.97, 0.715, 15.461], [7.783, 7.387, 11.812], [10.314, 7.541, 9.936], [0.556, 6.672, 5.48], [9.216, 0.428, 9.607], [1.888, 9.343, 10.494], [10.387, 0.167, 5.606], [2.803, 8.039, 5.985], [2.924, 4.26, 6.976], [8.909, 0.061, 11.132], [10.269, 0.291, 7.216], [5.032, 2.871, 20.668], [8.474, 1.091, 21.164], [6.079, 4.607, 22.151], [10.35, 9.601, 18.906], [1.804, 6.353, 23.128], [5.01, 6.425, 20.694], [1.496, 1.501, 17.832], [1.79, 5.85, 19.004], [0.56, 7.957, 14.214], [0.768, 2.743, 16.388], [6.522, 1.998, 14.093], [8.535, 8.127, 21.152], [9.489, 1.104, 22.905], [9.836, 2.86, 18.615], [2.584, 2.852, 21.318], [6.077, 1.106, 22.158], [8.275, 2.854, 23.252], [3.134, 8.105, 23.089], [6.967, 6.359, 21.532], [7.818, 7.98, 17.479], [0.587, 1.169, 20.148], [1.804, 9.85, 23.131], [4.033, 8.136, 21.249], [6.968, 2.855, 21.533], [1.526, 2.881, 19.448], [8.273, 6.349, 23.248], [5.585, 4.719, 18.57], [1.345, 4.307, 17.664], [2.695, 9.601, 17.126], [2.979, 8.462, 19.324], [9.491, 4.605, 22.892], [5.13, 8.249, 17.655], [5.455, 1.244, 15.565], [3.13, 1.102, 23.078], [0.053, 2.846, 22.189], [8.475, 5.384, 13.36], [6.968, 9.856, 21.536], [8.461, 4.46, 21.083], [2.535, 6.383, 21.142], [8.273, 9.85, 23.258], [0.052, 6.352, 22.192], [0.051, 9.85, 22.201], [6.077, 8.106, 22.159], [0.764, 4.6, 23.965], [4.049, 4.663, 21.24], [4.074, 1.083, 21.309], [6.772, 9.804, 17.578], [9.216, 4.762, 19.143], [5.451, 2.749, 18.532], [5.535, 3.031, 16.48], [9.489, 8.105, 22.901], [8.998, 8.102, 19.133], [3.132, 4.606, 23.077], [3.137, 4.377, 19.409], [7.228, 2.453, 19.415], [2.537, 9.936, 21.234], [8.393, 0.536, 17.377], [6.583, 10.037, 15.58], [6.586, 6.144, 17.672], [5.036, 9.846, 20.703], [0.764, 1.105, 23.974], [9.141, 1.039, 19.187], [9.366, 8.746, 14.603], [6.084, 5.946, 15.795], [0.575, 4.578, 20.1], [1.803, 2.852, 23.126], [0.763, 8.099, 23.973], [7.589, 9.801, 19.527], [1.813, 10.386, 19.176], [5.45, 0.799, 17.674], [8.18, 4.963, 17.399], [3.326, 1.318, 19.417], [2.668, 2.345, 13.288], [0.014, 4.57, 13.941], [3.571, 0.762, 15.114], [4.208, 3.598, 12.104], [0.909, 6.288, 14.991], [10.315, 6.597, 18.815], [7.69, 6.37, 19.589], [8.905, 0.652, 14.877], [9.574, 3.032, 15.412], [7.18, 7.755, 14.569], [5.821, 1.979, 11.847], [9.274, 1.366, 12.032], [3.501, 8.369, 12.502], [7.39, 4.036, 15.276], [3.357, 5.38, 15.507], [2.848, 6.833, 17.418]]}, "structure_after_r2SCAN": {"cell_angstrom": [10.5, 10.5, 29.0], "elements": "O O Si O Si Si Si O O O O Si O O O O O O O Si O Si O Si O Si Si O O Si O Si O O O O O Si O O Si O Si Si O O Si O O O O Si Si O O O Si O Si O O O O O O O O Si O Si Si O O O O O Hf O O Hf Hf Hf O O Hf O O O O O Hf O O Hf Hf Hf Hf O O O O O Hf O Hf O O O Hf O O O O O O O Hf Hf Hf Hf Hf O Hf Hf O O O O O O Hf O O Hf O O O Hf O O Hf O O O Ca Ca O O O O O Sr O Sr Ca O Sr Ca Sr O", "tags": "1010111001001001011010101001001001000011101110100000010011100111011000101121211111112112222112121211112112212112222211111121211111112111122111111111111111111111", "positions_angstrom": [[3.454, 1.087, 9.766], [4.858, 1.587, 7.494], [5.0, 6.879, 9.388], [4.294, 5.002, 6.572], [10.441, 2.404, 11.369], [2.302, 0.487, 10.77], [3.751, 8.748, 17.758], [9.667, 4.363, 5.977], [8.791, 8.791, 8.12], [1.002, 1.423, 10.624], [9.619, 6.216, 7.64], [8.195, 3.984, 6.598], [4.3, 6.053, 10.603], [8.882, 0.385, 5.026], [7.023, 5.058, 6.242], [9.82, 3.371, 10.264], [2.601, 3.229, 5.761], [9.957, 9.512, 11.643], [7.198, 2.818, 10.396], [2.325, 1.642, 5.862], [0.636, 3.116, 12.59], [7.65, 1.052, 5.871], [2.199, 9.324, 14.716], [9.894, 7.629, 8.377], [5.716, 8.896, 12.721], [5.708, 5.776, 6.829], [1.197, 8.036, 6.101], [1.043, 7.689, 12.322], [0.794, 8.129, 7.698], [0.125, 5.529, 6.546], [5.794, 8.121, 10.114], [8.999, 10.402, 8.126], [2.305, 1.253, 7.465], [6.201, 5.228, 12.244], [0.942, 1.291, 5.119], [7.701, 0.554, 7.423], [5.988, 5.991, 8.417], [3.509, 1.893, 8.372], [7.409, 10.008, 11.19], [2.915, 0.472, 12.234], [7.714, 5.797, 11.932], [0.524, 9.231, 5.248], [6.609, 8.604, 11.445], [2.472, 10.694, 15.556], [3.906, 6.236, 13.243], [8.339, 3.732, 8.194], [4.543, 5.322, 12.099], [3.242, 3.494, 8.381], [4.696, 9.592, 6.938], [5.389, 7.23, 6.168], [7.774, 2.646, 5.819], [4.857, 0.524, 6.236], [4.173, 8.086, 6.845], [8.142, 5.297, 10.452], [3.883, 7.493, 8.339], [3.593, 0.827, 5.253], [8.298, 3.778, 9.81], [2.139, 3.961, 14.954], [0.553, 8.504, 11.009], [1.544, 5.079, 7.206], [6.196, 0.616, 5.338], [1.22, 1.205, 15.401], [7.679, 7.444, 11.878], [10.31, 7.546, 9.945], [0.556, 6.672, 5.48], [9.219, 0.467, 9.589], [1.823, 9.402, 10.449], [10.387, 0.167, 5.606], [2.803, 8.039, 5.985], [2.924, 4.26, 6.976], [8.894, 0.102, 11.109], [10.269, 0.291, 7.216], [5.244, 3.443, 20.736], [8.722, 1.652, 21.156], [6.321, 5.172, 22.14], [10.613, 10.129, 18.912], [2.046, 6.919, 23.117], [5.262, 6.992, 20.675], [1.711, 1.992, 17.82], [2.053, 6.385, 18.986], [0.447, 8.397, 14.196], [1.008, 3.26, 16.358], [6.73, 2.645, 14.429], [8.783, 8.682, 21.143], [9.731, 1.67, 22.895], [10.068, 3.412, 18.605], [2.812, 3.409, 21.311], [6.319, 1.672, 22.147], [8.517, 3.42, 23.241], [3.375, 8.67, 23.078], [7.209, 6.924, 21.522], [8.076, 8.532, 17.482], [0.836, 1.714, 20.142], [2.046, 10.416, 23.12], [4.279, 8.7, 21.237], [7.209, 3.421, 21.522], [1.792, 3.412, 19.419], [8.515, 6.914, 23.237], [5.871, 5.251, 18.531], [1.653, 4.798, 17.642], [2.906, 10.077, 17.096], [3.209, 8.964, 19.295], [9.733, 5.17, 22.882], [5.361, 8.795, 17.631], [5.498, 1.796, 15.709], [3.371, 1.668, 23.068], [0.294, 3.412, 22.178], [8.601, 5.374, 13.192], [7.209, 10.422, 21.525], [8.716, 5.034, 21.081], [2.782, 6.93, 21.126], [8.514, 10.416, 23.248], [0.293, 6.918, 22.181], [0.293, 10.416, 22.19], [6.318, 8.672, 22.149], [1.006, 5.165, 23.954], [4.295, 5.237, 21.255], [4.318, 1.643, 21.316], [7.043, 10.354, 17.56], [9.472, 5.304, 19.148], [5.466, 3.322, 18.612], [4.974, 3.538, 16.596], [9.731, 8.67, 22.89], [9.256, 8.645, 19.126], [3.373, 5.172, 23.066], [3.442, 4.9, 19.385], [7.394, 3.031, 19.449], [2.788, 10.493, 21.214], [8.676, 1.047, 17.36], [6.691, 10.581, 15.607], [6.865, 6.683, 17.674], [5.28, 10.408, 20.688], [1.006, 1.67, 23.964], [9.374, 1.602, 19.177], [9.327, 9.354, 14.49], [6.353, 6.409, 15.802], [0.85, 5.116, 20.07], [2.045, 3.417, 23.115], [1.005, 8.664, 23.962], [7.844, 10.353, 19.524], [2.029, 10.914, 19.156], [5.819, 1.439, 17.725], [8.455, 5.516, 17.412], [3.604, 1.918, 19.385], [2.628, 2.467, 13.333], [0.298, 4.988, 13.736], [3.783, 1.02, 15.014], [4.13, 3.768, 12.196], [0.374, 6.769, 15.058], [10.586, 7.142, 18.823], [7.941, 6.931, 19.584], [9.053, 1.229, 14.836], [9.824, 3.535, 15.411], [7.178, 8.354, 14.58], [6.114, 2.688, 12.182], [9.199, 1.428, 12.006], [3.448, 8.55, 12.57], [7.812, 4.615, 15.28], [3.834, 5.552, 15.687], [3.118, 7.312, 17.368]]}, "run_times": ["melt and quench of 2 cells with the learned potential PET-MAD, 64 runs (160 atoms): 1,929 to 5,325 s each on 4 vCPUs (AMD EPYC, Intel Xeon).", "r²SCAN relaxation, 127 runs (160 atoms): 106 to 887 s each on 16 vCPUs (AMD EPYC, Intel Xeon).", "HSE06 single point, 4 runs (160 atoms): 398 to 723 s each on 16 vCPUs (AMD EPYC, Intel Xeon)."]}